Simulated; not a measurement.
{"formula": "Rh2UO6", "space_group": "P4_2/mnm", "property": "orbital make-up of the electronic states", "method": {"name": "r²SCAN, with Löwdin's projections of the states", "program": "our DFT code", "known_error": "In our tests on 61 crystals, our DFT code and VASP agreed within 0.05 eV on a centre and 1 point on a share nine times in ten, but another choice of orbitals often changes a share by 10 to 60% of itself, and typically moves a centre by 0.1 eV, or by 0.3 for an early metal's d and 0.7 for a metal's p."}, "notes": ["Our DFT code projects the states on free atoms' orbitals, made orthogonal by Löwdin's method, and our own script averages over energy, so counts and shares are approximate.", "A shell's centre is the mean energy of the middle 80% of its filled states, over all its element's atoms, and its marks are the means around their 10% and 90% points. Its count includes its share of the bonds, so a formally empty shell has one too.", "What a shell has below the lowest energy that is counted, as in the 2s bands of N, O and F, is left out, so its count can be short.", "Energies are from the valence-band top, and states are counted down to −12 eV. A shell may have gaps between its marks, so its centre is a mean and needn't be a level. Weight in a distant band can pull a mark far out, and the centre too.", "In reality the 5f states of U are much changed by spin–orbit coupling and by correlation, which are left out, so their figures are only a rough guide.", "The shares of the highest filled and the lowest empty state are means over any states that are degenerate with them. Those within 0.3 eV can differ, since a flatter band nearby can outweigh that state.", "The rest of the states lies in shells that aren't named, such as most elements' outer s, or in no orbital, as between the atoms. Most metals' empty p shells aren't projected on, so their neighbours' counts and shares take in part of that weight.", "The d shell of U is wide enough to take in part of the neighbours' states, so its weight in the filled states can be too high.", "The remaining notes are on the crystal's structure and ground state.", "Where empty 5f levels set the gap, that in r²SCAN can be far narrower than a hybrid functional's, and we haven't tested it against measurement.", "With spin–orbit coupling a gap in r²SCAN is usually too narrow, so it needn't be nearer the real one than the gap without."], "structure": {"cell": {"a": 4.765, "c": 9.367}, "sites": [["Rh", "4e", 0, 0, 0.3304], ["U", "2a", 0, 0, 0], ["O", "4f", 0.3131, 0.3131, 0], ["O", "8j", 0.2985, 0.2985, 0.3322]], "relaxed_in": "r²SCAN", "starting_structure": "a calculated one from the Materials Project"}, "values": {"filled_shells": {"Rh 4d": {"electrons_per_atom": 7.2, "centre_eV": -2.91, "lower_mark_eV": -6.6, "upper_mark_eV": -0.6}, "U 6d": {"electrons_per_atom": 1.6, "centre_eV": -5.42, "lower_mark_eV": -7.2, "upper_mark_eV": -1.9}, "U 5f": {"electrons_per_atom": 2.5, "centre_eV": -3.18, "lower_mark_eV": -5.7, "upper_mark_eV": -0.8}, "O 2p": {"electrons_per_atom": 4.6, "centre_eV": -4.53, "lower_mark_eV": -6.7, "upper_mark_eV": -1.8}}, "shares_within_0.3_eV_of_the_valence_band_top_percent": {"Rh 4d": 57, "O 2p": 36, "U 5f": 4, "U 6d": 1, "the rest": 1}, "shares_within_0.3_eV_of_the_conduction_band_bottom_percent": {"U 5f": 89, "Rh 4d": 7, "O 2p": 2, "the rest": 1}, "shares_of_the_highest_filled_state_percent": {"Rh 4d": 55, "O 2p": 38, "U 5f": 5, "U 6d": 1, "the rest": 2}, "shares_of_the_lowest_empty_state_percent": {"U 5f": 99, "Rh 4d": 1}}, "ground_state": {"method": "r²SCAN", "program": "our DFT code", "energy_above_hull_meV_per_atom": 0, "magnetic_order": "none"}, "run_times": {"this_property": ["Our DFT code, r²SCAN single point with density of states (18 atoms, 108 k-points, 864-point k-mesh for the density of states): 23 s on 16 vCPUs (AMD EPYC)."]}}